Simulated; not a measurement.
{"title": "Dissociative adsorption, on Ru(0001), with a quarter layer of O in hcp hollows (2×2): Hf(NMe₂)₄ dissociates at its bond to NMe₂", "sort": "dissociative adsorption", "process": "Steps of this sort occur in chemical vapour and atomic layer deposition. These molecules and this surface are one of many combinations that were calculated for comparison, and need not be a working process.", "equation": "Hf(NMe₂)₄ → Hf(NMe₂)₃* + NMe₂*", "notation": "A star marks what is bound to the surface. NMe₂ is dimethylamido.", "surface": "Ru(0001), with a quarter layer of O in hcp hollows (2×2)", "molecules": ["Hf(NMe₂)₄, tetrakis(dimethylamido)hafnium (TDMAH)"], "series": [{"series": "on several surfaces: Hf(NMe₂)₄ dissociates at its bond to NMe₂", "what_changes": "the surface", "here": "Ru(0001), with a quarter layer of O in hcp hollows (2×2)"}, {"series": "on Ru(0001), with a quarter layer of O in hcp hollows (2×2): M(NMe₂)₄ dissociates at its bond to NMe₂", "what_changes": "the central atom M", "here": "Hf"}, {"series": "on Ru(0001), with a quarter layer of O in hcp hollows (2×2): HfL₄ dissociates at its bond to L", "what_changes": "the ligand L", "here": "NMe₂"}], "method": {"slab": "The slab was cut from the bulk crystal, with 4 atomic layers. The lowest 2 are held at the bulk's places. The cell has r²SCAN+rVV10's own lattice constants. For this record DFT relaxed all but the 32 held atoms of the slab's 68 (Ru₆₄O₄), in a periodic cell of 10.79 by 10.79 Å at 120° (1.01 nm²) that is 25 Å high.", "dft": "Plane-wave PAW DFT in our DFT code, with a cutoff of 540 eV (around which the plane waves fade out), a 3×3 mesh of k-points shifted from Γ by 0.5 and 0.5 of a step, Gaussian smearing of 0.2 eV and a dipole correction. Each gas is one molecule in a box, at the same cutoff. Structures were converged on r²SCAN+rVV10's own forces, to 0.03 eV/Å unless a doubt says otherwise, by our optimiser, in which a learned potential only chooses the next point. Each energy is then a single point with a search for lower electronic states, magnetic ones included. The values in rev-vdW-DF2 and RPBE are such single points on r²SCAN+rVV10's structures, and not those methods' own minima or saddles. RPBE has no dispersion term, so can put a state that dispersion binds, as it does a large adsorbed molecule, far too high.", "search": "Paths were searched with the potential PET-MAD (PET-MAD-S 1.6, learned from r²SCAN without spin), with D3(BJ) added. From 18 choices of reacting atoms it relaxed 222 poses with the bonds half made, tried to climb from 32 of them to saddles, and drove the bonds from 20 other starts, and found 22 paths, repeats included. The choices were of these sorts: with the molecule's Hf brought to an O atom bonded to three Ru, and its N to a Ru atom bonded to nine Ru; with the molecule's Hf brought to an O atom bonded to three Ru, and its N to a Ru atom bonded to one O and nine Ru; over one Ru atom; with the molecule's Hf brought to a Ru atom bonded to one O and nine Ru, and its N to a Ru atom bonded to nine Ru; with the molecule's Hf brought to a Ru atom bonded to nine Ru, and its N to a Ru atom bonded to one O and nine Ru; with the molecule's Hf brought to a Ru atom bonded to one O and nine Ru, and its N to a Ru atom bonded to one O and nine Ru; with only the ligand brought to a Ru atom bonded to nine Ru. A second learned potential made 192 further searches for saddles and relaxed 200 poses of the adsorbed gas. The path that is given began as the second potential's proposal. 4 of the lowest paths were then tried in DFT. The record gives one that runs downhill from the gas if there is one, and otherwise the lowest, preferring those without side reactions. Each saddle has a negative curvature in DFT, and was followed down on both sides. A lower path, or another reaction altogether, may exist. Any barrier between the gas and the path's start wasn't searched for in DFT.", "zero_point_terms": "They are harmonic, from the vibrations of 14 atoms at and around the reacting bonds, with all the others held. Each is for r²SCAN+rVV10's own states, and needn't suit a method whose value is between others. None is given for a value whose free molecule isn't wholly among those atoms.", "warnings": "The optimiser's points go through the program's interface for dynamics, which can warn of a trajectory's energy whenever the search jumps to an unrelated structure. A real change of electronic state at a given structure shows against its single point, and is then listed as a doubt."}, "known_errors": ["This sort of step missed our check against measurements. Against 10 barriers from the gas to the dissociation of H₂, CH₄ and NH₃ on elemental metals, derived from experiments, r²SCAN+rVV10 was off by 0.34 eV on average (55% of their mean size), and too low in 9. Of 24 differences over 0.3 eV between those cases, r²SCAN+rVV10 had the right sign in 24, and was off by 0.26 eV (35%) on average. Most of the references are for a rigid face, where ours relaxes. That of H₂ on Ru is on the way in from the gas, where ours is a later saddle. No precursor was checked.", "In 97 random steps of this kind, searched with one potential, a second search with twice the tries found a path more than 0.1 eV lower, or one with no barrier, in 16, where barriers averaged 0.9 eV. Three slower ones hadn't ended, and neither search can find a mechanism that wasn't among its routes.", "On our structures, mostly of non-metals, VASP's single points repeated 133 of r²SCAN+rVV10's barriers to 0.008 eV on average (1% of their mean size), and 159 reaction energies to 0.012 eV (1%). A finer k-mesh moved such values by under 0.01 eV on average (under 1%), and by 0.17 eV at most.", "Energies are electronic ones, extrapolated to no smearing, with no zero-point, thermal or entropy terms and no spin–orbit coupling. They hold for this slab and coverage, and the slab's size wasn't varied for this case."], "doubts": ["Some of these results are doubtful; see the notes after them."], "reacting_bonds": {"site_and_mechanism": "over one Ru atom (as the search began, since a pair that it drew together doesn't meet on the path)", "bonds_to_break": ["Hf69–N80"], "pairs_that_the_search_drew_together": ["Hf69–Ru64", "N80–Ru64"]}, "outcome": "One saddle was found on the path.", "values": [{"quantity": "barrier", "definition": "The energy of the saddle less that of the path's start.", "eV": {"r²SCAN+rVV10": 0.2, "rev-vdW-DF2": 0.17, "RPBE": 0.18}, "agreement": "The slab's 2 methods with dispersion span 0.03 eV, or 15% of r²SCAN+rVV10's value.", "zero_point_term_to_add_eV": {"r²SCAN+rVV10": -0.03}}, {"quantity": "saddle's energy from the gas", "definition": "The energy of the saddle less that of the reactants apart. It's negative where the saddle lies below the gas's level.", "eV": {"r²SCAN+rVV10": -3.02, "rev-vdW-DF2": -2.47, "RPBE": 0.98}, "agreement": "The slab's 2 methods with dispersion agree on the sign, and span 0.55 eV, or 18% of r²SCAN+rVV10's value. RPBE, without dispersion, has the opposite sign to r²SCAN+rVV10."}, {"quantity": "reverse barrier", "definition": "The energy of the saddle less that of the path's end.", "eV": {"r²SCAN+rVV10": 0.04, "rev-vdW-DF2": 0.04, "RPBE": 0.04}, "agreement": "The slab's 2 methods with dispersion span 0.00 eV.", "zero_point_term_to_add_eV": {"r²SCAN+rVV10": -0.01}}, {"quantity": "largest rise", "definition": "Each method's own largest rise from one state to a later one, between the reactants and the products, among the states that it calculated. In r²SCAN+rVV10 it's from the path's start to the saddle.", "eV": {"r²SCAN+rVV10": 0.2, "rev-vdW-DF2": 0.17, "RPBE": 0.98}, "agreement": "The slab's 2 methods with dispersion span 0.03 eV, or 15% of r²SCAN+rVV10's value.", "zero_point_term_to_add_eV": {"r²SCAN+rVV10": -0.03}}, {"quantity": "adsorption energy", "definition": "The energy of the path's start less that of the reactants apart. It's negative where the gas binds, before it reacts. Only places near the reacting sites were searched.", "eV": {"r²SCAN+rVV10": -3.22, "rev-vdW-DF2": -2.64, "RPBE": 0.8}, "agreement": "The slab's 2 methods with dispersion agree on the sign, and span 0.58 eV, or 18% of r²SCAN+rVV10's value. RPBE, without dispersion, has the opposite sign to r²SCAN+rVV10."}, {"quantity": "reaction energy", "definition": "The energy of the path's end less that of the reactants apart. It's negative where the step releases energy. The product is the minimum in which this path ends, and may not be the lowest.", "eV": {"r²SCAN+rVV10": -3.06, "rev-vdW-DF2": -2.51, "RPBE": 0.94}, "agreement": "The slab's 2 methods with dispersion agree on the sign, and span 0.55 eV, or 18% of r²SCAN+rVV10's value. RPBE, without dispersion, has the opposite sign to r²SCAN+rVV10."}, {"quantity": "reaction energy to the lowest product found", "definition": "The same equation's energy, to the lowest product of a separate search over sites and conformers, which a learned potential proposed and DFT relaxed. No path to that product was calculated. This case's series take this value. Its route or site, before it relaxed: with the molecule's Hf brought to an O atom bonded to three Ru, and its N to a Ru atom bonded to one O and nine Ru. In it O66 is bonded to Ru63, Ru51, Ru52 and Hf69; Hf69 is bonded to N89, N80, O66, N98, Ru63, Ru62 and Ru58; N71 is bonded to C72, C70, Ru49 and Ru52.", "eV": {"r²SCAN+rVV10": -3.55, "rev-vdW-DF2": -2.95, "RPBE": 0.61}, "agreement": "The slab's 2 methods with dispersion agree on the sign, and span 0.60 eV, or 17% of r²SCAN+rVV10's value. RPBE, without dispersion, has the opposite sign to r²SCAN+rVV10."}], "rate_constants": {"about": "log₁₀ of rates in s⁻¹ over one saddle at one site, by harmonic transition-state theory. Each takes its method's energies, and r²SCAN+rVV10's quantum vibrations of the atoms that the zero-point terms cover, with those under 50 cm⁻¹ raised to that. The spread is that of the methods with dispersion. It isn't the whole error, since tunnelling, other paths, anharmonic motion and the other atoms' entropy are left out. None is given where a barrier is too low for the theory, or from a molecule that the method binds by under 3kT. They haven't been checked against measurements, and aren't rates of growth or etching.", "tables": [{"of": "From the path's start over the saddle. The molecule can desorb instead, so this doesn't rank gases by how readily they react.", "rates": [{"celsius": 100, "log10_per_second": {"r²SCAN+rVV10": 10.4, "rev-vdW-DF2": 10.9, "RPBE": null}, "spread_in_decades": 0.5}, {"celsius": 200, "log10_per_second": {"r²SCAN+rVV10": 11.0, "rev-vdW-DF2": 11.4, "RPBE": null}, "spread_in_decades": 0.4}, {"celsius": 300, "log10_per_second": {"r²SCAN+rVV10": 11.3, "rev-vdW-DF2": 11.7, "RPBE": null}, "spread_in_decades": 0.4}, {"celsius": 400, "log10_per_second": {"r²SCAN+rVV10": 11.6, "rev-vdW-DF2": 11.9, "RPBE": null}, "spread_in_decades": 0.3}]}, {"of": "Backwards from the path's end over the saddle.", "rates": [{"celsius": 100, "log10_per_second": {"r²SCAN+rVV10": 11.9, "rev-vdW-DF2": 11.9, "RPBE": 12.0}, "spread_in_decades": 0.0}, {"celsius": 200, "log10_per_second": {"r²SCAN+rVV10": 12.0, "rev-vdW-DF2": 12.0, "RPBE": 12.1}, "spread_in_decades": 0.0}, {"celsius": 300, "log10_per_second": {"r²SCAN+rVV10": 12.1, "rev-vdW-DF2": 12.1, "RPBE": 12.1}, "spread_in_decades": 0.0}, {"celsius": 400, "log10_per_second": {"r²SCAN+rVV10": 12.2, "rev-vdW-DF2": 12.2, "RPBE": 12.2}, "spread_in_decades": 0.0}]}]}, "states": {"about": "All of these are r²SCAN+rVV10's, unless a key names another method. An atom's number is its place in the cell, and a bonded neighbour is any atom within about 1.3 times the sum of the covalent radii, which at a saddle can be a mere contact. Energies count from the surface before the step, with any arriving gas far away. An imaginary wavenumber is from DFT's curvature along a direction that the optimiser's model gave, so its size is a lower limit. Where a molecule has no bound empty level, its LUMO is a state of its box. A d band's centre is taken from 10 eV below the Fermi level to 5 eV above. The dipole is the whole cell's, and is positive where its positive end is on top.", "in_order": [{"state": "the surface before the step", "is": "a minimum", "bonded_neighbours_Å": {"Ru64": "9 Ru at 2.55 to 2.70"}, "bader_charges_e": {"Ru64": -0.01}, "work_function_eV": 5.29, "d_band_centres_from_the_fermi_level_eV": {"Ru64": -1.7}, "dipole_e_Å": -0.09}, {"state": "the arriving gas", "is": "a molecule of HfC₈H₂₄N₄", "lengths_Å": {"Hf69–N80": 2.04}, "bonded_neighbours_Å": {"Hf69": "N71 2.03, N89 2.03, N98 2.04, N80 2.04", "N80": "C79 1.44, C81 1.45, Hf69 2.04"}, "bader_charges_e": {"Hf69": 2.4, "N80": -1.27}, "homo_lumo_gap_eV": {"r²SCAN+rVV10": 4.44}}, {"state": "the path's start", "is": "a minimum", "energy_eV": -3.22, "lengths_Å": {"Hf69–N80": 2.38, "Hf69–Ru64": 3.81, "N80–Ru64": 2.26}, "bonded_neighbours_Å": {"Ru64": "N80 2.26, 9 Ru at 2.65 to 2.75", "Hf69": "N89 2.04, N71 2.05, N98 2.35, N80 2.38, O66 2.18, Ru63 2.84", "N80": "C81 1.47, C79 1.48, Ru64 2.26, Hf69 2.38"}, "bader_charges_e": {"Ru64": 0.18, "Hf69": 2.42, "N80": -1.13, "sum over the atoms from the gas": 0.32}, "work_function_eV": 3.92, "dipole_e_Å": 0.67, "other_bonds_since_the_reactants": "Ru62–N98, Ru63–Hf69 and O66–Hf69 formed"}, {"state": "the saddle", "is": "a saddle", "energy_eV": -3.02, "lengths_Å": {"Hf69–N80": 3.1, "Hf69–Ru64": 4.05, "N80–Ru64": 2.05}, "imaginary_wavenumber_per_cm": 60, "bonded_neighbours_Å": {"Ru64": "N80 2.05, 9 Ru at 2.67 to 2.74", "Hf69": "N71 2.04, N89 2.05, N98 2.18, O66 2.14, Ru63 2.78, Ru62 3.38, C72 2.85", "N80": "C79 1.46, C81 1.46, Ru64 2.05"}, "bader_charges_e": {"Ru64": 0.24, "Hf69": 2.37, "N80": -1.06, "sum over the atoms from the gas": 0.42}, "work_function_eV": 3.76, "dipole_e_Å": 0.77, "other_bonds_since_the_reactants": "Ru62–Hf69, Ru62–N98, Ru63–Hf69 and O66–Hf69 formed"}, {"state": "the path's end", "is": "a minimum", "energy_eV": -3.06, "lengths_Å": {"Hf69–N80": 3.53, "Hf69–Ru64": 4.17, "N80–Ru64": 1.97}, "bonded_neighbours_Å": {"Ru64": "N80 1.97, 9 Ru at 2.68 to 2.77", "Hf69": "N71 2.04, N89 2.06, N98 2.14, O66 2.15, Ru63 2.76, Ru62 3.24, Ru58 3.44, C72 2.82", "N80": "C79 1.45, C81 1.46, Ru64 1.97"}, "bader_charges_e": {"Ru64": 0.27, "Hf69": 2.35, "N80": -1.02, "sum over the atoms from the gas": 0.49}, "work_function_eV": 3.68, "dipole_e_Å": 0.82, "other_bonds_since_the_reactants": "Ru58–Hf69, Ru62–Hf69, Ru62–N98, Ru63–Hf69 and O66–Hf69 formed"}]}, "structures": {"about": "Positions in Å of the reacting groups and the atoms that hold them, with the vacuum along +z. The slab is periodic in its plane, so two bonded atoms may be printed a cell apart. The minima and saddles are r²SCAN+rVV10's.", "the path's start": "Ru58 5.38 3.20 12.36; Ru62 8.09 3.17 12.43; Ru63 6.69 5.42 12.27; Ru64 5.42 7.74 12.43; O66 8.05 6.20 13.61; Hf69 6.72 5.35 15.11; C70 3.80 4.07 15.74; N71 5.19 4.35 16.04; C72 5.55 3.64 17.26; H73 3.64 3.00 15.53; H74 3.15 4.34 16.59; H75 3.45 4.63 14.87; H76 4.94 3.99 18.11; H77 6.60 3.79 17.52; H78 5.39 2.56 17.15; C79 6.59 8.51 15.21; N80 5.71 7.46 14.65; C81 4.46 7.56 15.43; H82 6.67 8.39 16.30; H83 7.59 8.47 14.79; H84 6.17 9.51 15.02; H85 3.75 6.80 15.15; H86 4.00 8.55 15.29; H87 4.68 7.46 16.50; C88 7.30 6.30 18.00; N89 7.81 6.13 16.64; C90 9.10 6.77 16.52; H91 6.28 5.95 18.09; H92 7.32 7.36 18.29; H93 7.92 5.75 18.73; H94 9.47 6.75 15.49; H95 9.05 7.83 16.83; H96 9.85 6.29 17.16; C97 9.43 3.79 15.22; N98 8.10 3.50 14.66; C99 7.67 2.26 15.34; H100 9.86 4.70 14.78; H101 9.35 3.95 16.30; H102 10.13 2.97 15.04; H103 6.64 2.02 15.11; H104 8.31 1.42 15.03; H105 7.79 2.37 16.42", "the saddle": "Ru58 5.38 3.20 12.37; Ru62 8.10 3.15 12.43; Ru63 6.67 5.43 12.28; Ru64 5.41 7.77 12.48; O66 8.04 6.20 13.64; Hf69 6.92 4.99 15.01; C70 3.80 4.13 15.69; N71 5.24 4.22 15.86; C72 5.64 3.40 16.99; H73 3.50 3.10 15.43; H74 3.28 4.40 16.63; H75 3.45 4.80 14.91; H76 5.13 3.72 17.91; H77 6.72 3.47 17.19; H78 5.41 2.34 16.83; C79 6.59 8.58 15.19; N80 5.60 7.75 14.52; C81 4.45 7.65 15.42; H82 6.70 8.26 16.23; H83 7.57 8.52 14.71; H84 6.28 9.64 15.19; H85 3.67 7.03 15.02; H86 4.03 8.65 15.62; H87 4.78 7.24 16.39; C88 7.29 6.11 17.90; N89 7.82 5.99 16.56; C90 9.08 6.71 16.47; H91 6.30 5.67 17.98; H92 7.21 7.17 18.19; H93 7.95 5.63 18.65; H94 9.46 6.73 15.45; H95 8.96 7.75 16.81; H96 9.85 6.25 17.11; C97 9.56 3.64 15.31; N98 8.24 3.27 14.74; C99 7.90 1.97 15.32; H100 9.93 4.59 14.90; H101 9.48 3.75 16.40; H102 10.31 2.87 15.09; H103 6.88 1.68 15.08; H104 8.58 1.20 14.94; H105 8.02 1.99 16.42", "the path's end": "Ru58 5.38 3.20 12.38; Ru62 8.12 3.13 12.43; Ru63 6.67 5.44 12.30; Ru64 5.40 7.79 12.52; O66 8.03 6.18 13.67; Hf69 6.99 4.81 14.96; C70 3.83 4.10 15.63; N71 5.26 4.09 15.76; C72 5.65 3.17 16.83; H73 3.45 3.13 15.26; H74 3.35 4.28 16.60; H75 3.50 4.88 14.94; H76 5.15 3.44 17.78; H77 6.73 3.22 17.03; H78 5.40 2.13 16.59; C79 6.53 8.65 15.21; N80 5.48 7.96 14.48; C81 4.40 7.69 15.43; H82 6.65 8.20 16.20; H83 7.49 8.61 14.69; H84 6.26 9.71 15.34; H85 3.52 7.29 14.94; H86 4.13 8.62 15.96; H87 4.74 6.98 16.19; C88 7.13 5.97 17.86; N89 7.74 5.88 16.55; C90 8.97 6.65 16.53; H91 6.17 5.47 17.89; H92 6.97 7.03 18.15; H93 7.78 5.54 18.64; H94 9.40 6.69 15.53; H95 8.79 7.69 16.85; H96 9.72 6.23 17.21; C97 9.63 3.59 15.33; N98 8.34 3.15 14.75; C99 8.06 1.82 15.30; H100 9.94 4.56 14.94; H101 9.53 3.66 16.42; H102 10.43 2.87 15.10; H103 7.06 1.48 15.04; H104 8.79 1.09 14.91; H105 8.17 1.82 16.39"}, "notes_on_the_results": {"doubts": ["In the saddle the molecule comes within 2.2 Å of its periodic image, so the values are those of a crowded layer."]}, "run_times": ["search for the step's paths with the learned potential PET-MAD and D3(BJ) (105 atoms): 3,330 s on 16 vCPUs (AMD EPYC).", "first guesses at the step's saddles with the learned potential PET-MAD and D3(BJ) (105 atoms): 398 s on 16 vCPUs (Intel Xeon).", "searches for saddles and their ends with a learned potential, and not DFT, 3 runs (105 atoms): 21 to 529 s each on one shared H100.", "turning groups about their bonds, with no energies: 2 s on 4 vCPUs (AMD EPYC).", "relaxations with a learned potential, and not DFT, 2 runs (105 atoms): 46 to 75 s each on one shared H100.", "checks of the proposed structures with the learned potential PET-MAD and D3(BJ), 2 runs (105 atoms): 24 to 148 s each on 8 vCPUs (AMD EPYC).", "r²SCAN+rVV10 relaxation in our DFT code, with the learned potential PET-MAD choosing the steps, 8 runs (68 to 105 atoms): 155 to 779 s each on 16 vCPUs (AMD EPYC, Intel Xeon).", "r²SCAN+rVV10 single point in our DFT code, with a search for lower electronic states, 11 runs (68 to 105 atoms): 897 to 2,107 s each on 16 vCPUs (AMD EPYC, Intel Xeon).", "r²SCAN+rVV10 relaxation of a molecule in our DFT code, with the learned potential PET-MAD choosing the steps (37 atoms): 97 s on 16 vCPUs (AMD EPYC).", "r²SCAN+rVV10 single point of a molecule in our DFT code, with a search for lower electronic states (37 atoms): 53 s on 16 vCPUs (AMD EPYC).", "r²SCAN+rVV10 search for saddles and their ends in our DFT code, with the learned potential PET-MAD choosing the steps (105 atoms): 2,902 s on 16 vCPUs (Intel Xeon).", "search for the lowest product with the learned potential PET-MAD and D3(BJ) (105 atoms): 828 s on 16 vCPUs (AMD EPYC).", "rev-vdW-DF2 single point in our DFT code, with a search for lower electronic states, 2 runs (68 to 105 atoms): 278 to 472 s each on 16 vCPUs (AMD EPYC, Intel Xeon).", "RPBE single point in our DFT code, with a search for lower electronic states, 2 runs (68 to 105 atoms): 308 to 483 s each on 16 vCPUs (AMD EPYC, Intel Xeon).", "rev-vdW-DF2 single point of a molecule in our DFT code, with a search for lower electronic states (37 atoms): 39 s on 16 vCPUs (AMD EPYC).", "RPBE single point of a molecule in our DFT code, with a search for lower electronic states (37 atoms): 22 s on 16 vCPUs (AMD EPYC).", "rev-vdW-DF2 single points on 3 structures in our DFT code, with a search for lower electronic states (105 atoms): 1,744 s on 16 vCPUs (Intel Xeon).", "RPBE single points on 3 structures in our DFT code, with a search for lower electronic states (105 atoms): 968 s on 16 vCPUs (AMD EPYC).", "r²SCAN+rVV10 force constants by finite differences in our DFT code, 5 runs (37 to 105 atoms): 361 to 6,275 s each on 16 vCPUs (AMD EPYC, AMD EPYC 9755, Intel Xeon)."]}